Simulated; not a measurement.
{"series": "Y in place of Au at the dislocations of Au", "what_changes": "the dislocation", "about": "These values are gathered from the members' own records, and the series may have further members that aren't given here. A pair of members is compared in the methods that have both. The methods disagree on it if two put it in opposite orders, each by more than any stated margin, and it's otherwise too close to tell if one is within that margin. Signs are counted likewise. A percentage is null where the mean size is within the margin. Agreement between methods doesn't show that they're right.", "quantities": [{"quantity": "the binding energy at the best place found, in eV (positive for attraction)", "methods_and_checks": ["Plane-wave PAW DFT, on periodic arrays of dislocations 1 to 4 nm apart. PBEsol relaxed the structures, or RPBE those of Fe, Co and Ni, and the other methods are single points. This kind of calculation narrowly missed its check against measurements. r²SCAN gave 9 of 13 bindings within a factor of 1.5 (median error 18%), while H in Al, N in Fe, O in Ta and Ag in Al were 36 to 70% too weak. Differences between like cases had 13 of 16 signs right, but a median error of 53%, where 50% was allowed. That covers only the hosts Al, Fe, Ni, Cu, Ag, Ta and W."], "members": [{"member": "1/2⟨110⟩ 60° dislocation"}, {"member": "1/2⟨110⟩ edge dislocation", "r²SCAN": 0.4}]}]}